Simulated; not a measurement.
{"formula": "Ag2TeF6", "space_group": "P4_2/mnm", "property": "phonon spectrum", "method": {"name": "harmonic phonons by finite displacements in r²SCAN", "program": "Our DFT code for the forces and phonopy 4.13 for the interpolation, with our own scripts for the force constants and sums", "known_error": "In our tests of r²SCAN, 11 of 136 crystals with a measured structure had an imaginary mode, and in 7 crystals whose lowest mode was at 20i to 73i cm⁻¹, VASP's lay within 9 cm⁻¹ of it."}, "notes": ["The force constants are from frozen waves at 6 distinct wavevectors, on a superlattice that is at least 10 Å across.", "The LO–TO splitting is from Born charges and ε∞ found by perturbation theory in our DFT code with r²SCAN.", "The zone's boundary is listed only where a wave doubles the cell.", "The dispersion's lines are in the reciprocal axes of the conventional cell, and run from Γ up to the wave that doubles the primitive cell. A point with * is interpolated, which is least sure for the lowest branches, and can make a real mode imaginary. At ζ = 0 the longitudinal modes have their shift for that direction.", "A negative frequency is an imaginary one.", "The values leave out spin–orbit coupling.", "The remaining notes are on the crystal's structure and ground state.", "r²SCAN puts Cu's and Ag's filled d levels too high, so such a compound's gap is typically 1 to 2 eV too narrow, and can close."], "caution": "Some of these results are doubtful; see the notes after them.", "structure": {"cell": {"a": 5.33, "c": 10.876}, "sites": [["Ag", "4e", 0, 0, 0.3356], ["Te", "2a", 0, 0, 0], ["F", "4f", 0.2758, 0.2758, 0], ["F", "8j", 0.3163, 0.3163, 0.3567]], "relaxed_in": "r²SCAN", "starting_structure": "a calculated one from the Open Quantum Materials Database"}, "values": {"has_imaginary_modes": true, "most_imaginary_frequency_cm-1": -151, "most_imaginary_at": "Γ", "highest_frequency_cm-1": 495, "optical_frequencies_at_gamma_cm-1": [-151, -151, -84, -84, -66, -27, 5, 26, 26, 30, 30, 44, 68, 68, 78, 78, 89, 97, 97, 98, 99, 102, 102, 106, 109, 110, 150, 158, 158, 163, 166, 166, 167, 189, 189, 204, 207, 239, 253, 285, 285, 296, 329, 329, 374, 375, 381, 381, 434, 492, 492], "frequencies_at_zone_boundary_cm-1": {"Z": [-150, -150, -88, -88, -19, -19, 12, 12, 16, 16, 32, 32, 57, 57, 63, 63, 64, 64, 89, 89, 91, 91, 94, 94, 103, 103, 104, 104, 140, 140, 162, 162, 164, 164, 165, 165, 188, 188, 207, 207, 250, 250, 285, 285, 328, 328, 374, 374, 381, 381, 434, 434, 492, 492], "R": [-148, -148, -72, -72, 17, 17, 32, 32, 33, 33, 53, 53, 55, 55, 66, 66, 69, 69, 89, 89, 93, 93, 98, 98, 106, 106, 117, 117, 135, 135, 138, 138, 156, 156, 159, 159, 208, 208, 221, 221, 226, 226, 284, 284, 311, 311, 378, 378, 388, 388, 434, 434, 490, 490], "M": [-144, -144, -107, -107, 6, 6, 21, 21, 23, 23, 37, 37, 46, 46, 68, 68, 75, 75, 84, 84, 92, 92, 94, 94, 100, 100, 103, 103, 135, 135, 159, 159, 167, 167, 173, 173, 200, 200, 210, 210, 217, 217, 313, 313, 320, 320, 353, 353, 384, 384, 418, 418, 486, 486], "A": [-144, -144, -108, -108, 12, 12, 26, 26, 27, 27, 46, 46, 47, 47, 68, 68, 70, 70, 79, 79, 92, 92, 94, 94, 100, 100, 101, 101, 135, 135, 162, 162, 165, 165, 174, 174, 200, 200, 201, 201, 232, 232, 314, 314, 315, 315, 351, 351, 384, 384, 419, 419, 486, 486], "X": [-144, -144, -71, -71, 24, 24, 32, 32, 38, 38, 39, 39, 53, 53, 65, 65, 71, 71, 87, 87, 89, 89, 100, 100, 114, 114, 115, 115, 126, 126, 148, 148, 155, 155, 157, 157, 207, 207, 222, 222, 224, 224, 285, 285, 318, 318, 378, 378, 392, 392, 428, 428, 490, 490]}, "dispersion_cm-1": {"(ζ, 0, 0)": {"ζ = 0": [-151, -142, -84, -72, -66, -27, 0, 0, 0, 5, 26, 26, 30, 30, 44, 68, 68, 78, 89, 94, 97, 98, 99, 102, 102, 102, 106, 109, 110, 150, 158, 158, 163, 166, 167, 167, 189, 189, 204, 207, 239, 253, 285, 296, 313, 329, 374, 375, 381, 381, 434, 449, 492, 492], "ζ = 1/4*": [-145, -143, -77, -67, -32, 16, 16, 25, 27, 30, 33, 35, 41, 44, 50, 62, 71, 77, 78, 92, 95, 97, 98, 102, 107, 108, 109, 114, 125, 136, 147, 153, 154, 162, 162, 170, 191, 194, 212, 213, 235, 240, 292, 296, 299, 344, 359, 381, 381, 396, 418, 446, 491, 492], "ζ = 1/2": [-144, -144, -71, -71, 24, 24, 32, 32, 38, 38, 39, 39, 53, 53, 65, 65, 71, 71, 87, 87, 89, 89, 100, 100, 114, 114, 115, 115, 126, 126, 148, 148, 155, 155, 157, 157, 207, 207, 222, 222, 224, 224, 285, 285, 318, 318, 378, 378, 392, 392, 428, 428, 490, 490]}, "(ζ, ζ, 0)": {"ζ = 0": [-151, -142, -84, -72, -66, -27, 0, 0, 0, 5, 26, 26, 30, 30, 44, 68, 68, 78, 89, 94, 97, 98, 99, 102, 102, 102, 106, 109, 110, 150, 158, 158, 163, 166, 167, 167, 189, 189, 204, 207, 239, 253, 285, 296, 313, 329, 374, 375, 381, 381, 434, 449, 492, 492], "ζ = 1/4*": [-146, -143, -95, -58, -26, 17, 18, 18, 20, 32, 36, 38, 42, 54, 64, 66, 68, 72, 80, 89, 95, 97, 97, 100, 102, 105, 116, 121, 121, 138, 144, 151, 152, 159, 167, 178, 184, 194, 213, 218, 227, 234, 298, 302, 323, 342, 348, 349, 380, 406, 407, 449, 486, 495], "ζ = 1/2": [-144, -144, -107, -107, 6, 6, 21, 21, 23, 23, 37, 37, 46, 46, 68, 68, 75, 75, 84, 84, 92, 92, 94, 94, 100, 100, 103, 103, 135, 135, 159, 159, 167, 167, 173, 173, 200, 200, 210, 210, 217, 217, 313, 313, 320, 320, 353, 353, 384, 384, 418, 418, 486, 486]}, "(0, 0, ζ)": {"ζ = 0": [-151, -151, -84, -84, -27, 0, 0, 0, 5, 26, 26, 30, 30, 44, 68, 68, 76, 78, 78, 89, 97, 97, 98, 99, 102, 102, 106, 109, 110, 154, 158, 158, 163, 166, 166, 167, 189, 189, 204, 207, 248, 253, 285, 285, 329, 329, 374, 375, 381, 381, 434, 435, 492, 492], "ζ = 1/4*": [-150, -150, -86, -86, -25, -10, 6, 6, 21, 21, 30, 31, 31, 50, 65, 65, 72, 83, 83, 86, 91, 95, 95, 97, 101, 103, 103, 107, 126, 150, 160, 160, 164, 165, 165, 166, 188, 188, 205, 208, 249, 252, 285, 285, 329, 329, 374, 374, 381, 381, 434, 435, 492, 492], "ζ = 1/2": [-150, -150, -88, -88, -19, -19, 12, 12, 16, 16, 32, 32, 57, 57, 63, 63, 64, 64, 89, 89, 91, 91, 94, 94, 103, 103, 104, 104, 140, 140, 162, 162, 164, 164, 165, 165, 188, 188, 207, 207, 250, 250, 285, 285, 328, 328, 374, 374, 381, 381, 434, 434, 492, 492]}}, "density_of_states": {"bin_width_cm-1": 25, "percent_of_modes": [6, 10, 9, 12, 8, 6, 8, 4, 5, 3, 0, 2, 4, 2, 2, 4, 1, 3, 0, 4], "percent_imaginary": 8.6}, "mean_frequency_cm-1": null, "zero_point_energy_meV_per_atom": null, "vibrational_entropy_J_per_K_mol_atoms": null, "isochoric_heat_capacity_J_per_K_mol_atoms": null}, "ground_state": {"method": "r²SCAN", "program": "our DFT code", "energy_above_hull_meV_per_atom": 91, "magnetic_order": "none"}, "notes_on_the_results": {"notes": ["There are imaginary modes at 6 of the 6 wavevectors that were calculated. The lowest calculated mode is 151i cm⁻¹ at Γ. It has 90% of its kinetic energy on F. F moves furthest. So the crystal would distort at 0 K, unless zero-point motion prevents it. Heat can make such a structure stable, which harmonic phonons can't show.", "The optical frequencies at Γ are without the shift of the longitudinal modes, which takes none above the highest.", "The sums over the modes don't count as values, since they need every mode to be real. With every imaginary mode, which is 8.6% of all, taken as a real one of the same size, the sums over the zone give a mean frequency of 168 cm⁻¹, a zero-point energy of 31.3 meV per atom, and at 298 K an entropy of 39.7 and a heat capacity of 23.0 J/(K·mol of atoms). The lowest gap in the spectrum runs from 253 to 284 cm⁻¹."]}, "run_times": {"this_property": ["Our DFT code, r²SCAN single point (18 atoms, 64 k-points): 17 s on 4 vCPUs (AMD EPYC).", "Our DFT code, r²SCAN single point, 41 runs: from 11 s (18 atoms, 64 k-points) to 47 s (36 atoms, 32 k-points) on 16 vCPUs, summing to 16 min.", "Our DFT code, r²SCAN DFPT permittivity and Born charges with their ground state (18 atoms, 36 k-points, further k-points of its own for the field's response): 19 s on 16 vCPUs (AMD EPYC).", "phonopy, phonon spectrum and thermal properties from given force constants (18 atoms): 3 s on 4 vCPUs (AMD EPYC).", "phonopy, phonon density of states from given force constants (18 atoms): 2 s on 4 vCPUs (AMD EPYC).", "phonopy, phonon dispersion from given force constants (18 atoms): 2 s on 4 vCPUs (AMD EPYC).", "Together these used 4.4 vCPU-hours."]}}